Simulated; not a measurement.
{"formula": "Sr2AgSbO6", "space_group": "P2_1/c", "property": "band gap", "method": {"name": "HSE06, without phonons or spin–orbit coupling, but for the values that name the coupling", "program": "dft", "known_error": "In our one test on a compound with trivalent Cu, Ag or Au, the mixed-valent AgO, HSE06's gap was a few tenths of an eV narrower than the measured one, though it often overstates other metals' gaps between d levels."}, "notes": ["HSE06's band edges were sought on its k-mesh, at points where the ground state's bands lie at or near their edges, and where its own levels pointed to a narrower gap. So a place that symmetry doesn't fix is usually taken from those bands, and is only rough.", "The change that spin–orbit coupling makes to the gap is from HSE06 made self-consistent with it.", "Coordinates of k are in the reciprocal axes of the conventional cell."], "structure": {"cell": {"a": 5.26, "b": 5.475, "c": 10.874, "beta": 115.37}, "sites": [["Ag", "2a", 0, 0, 0], ["Sr", "4e", 0.2836, 0.0154, 0.7586], ["Sb", "2d", 0.5, 0, 0.5], ["O", "4e", 0.2238, 0.0053, 0.3114], ["O", "4e", 0.2971, 0.7414, 0.0672], ["O", "4e", 0.3227, 0.2351, 0.067]], "relaxed_in": "r²SCAN", "starting_structure": "a calculated one from the Alexandria database"}, "values": {"band_gap_eV": 2.5, "gap_type": "indirect", "valence_top_at": "near k = (0.2, 0, −0.5)", "conduction_bottom_at": "zone-boundary point k = (0, 0.5, 0)", "least_direct_gap_eV": 2.65, "least_direct_gap_at": "near k = (0, 0.47, 0)", "band_gap_with_spin_orbit_eV": 2.51, "least_direct_gap_with_spin_orbit_eV": 2.65}, "ground_state": {"method": "r²SCAN", "program": "dft", "energy_above_hull_meV_per_atom": 46, "band_gap_eV": 1.45, "band_gap_with_spin_orbit_eV": 1.45, "magnetic_order": "none"}, "notes_on_the_results": {"notes": ["In hindsight, the test on AgO probably shows no error of HSE06's."]}, "run_times": {"this_property": ["HSE06 single point with band energies, 2 runs (20 atoms): 18 s (18 k-points, bands at 3 k-points) and 33 s (60 k-points, bands at 8 k-points) on 16 vCPUs (AMD EPYC).", "HSE06+SOC single point with band energies (20 atoms, 18 k-points, bands at 3 k-points): 69 s on 32 vCPUs (AMD EPYC).", "Together these used 50 vCPU-minutes."]}}